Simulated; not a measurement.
{"title": "Oxidant's insertion, on hydroxylated wurtzite ZnO(0001), with 5.6 bridging OH per nm²: first ZnEt₂ binds at O–H and loses Et as C₂H₆; and in this step O₃ enters the grafted atom's bond to Et", "sort": "oxidant's insertion", "process": "Steps of this sort occur in a co-reactant's half-cycle of atomic layer deposition. These molecules and this surface are one of many combinations that were calculated for comparison, and need not be a working process.", "equation": "O–ZnEt* + O₃ → O–Zn(OOOEt)*", "notation": "A star marks what is bound to the surface. The atoms before a grafted atom count the surface's hydrogens that its ligands have taken, and it may be bonded to more. Et is ethyl.", "surface": "hydroxylated wurtzite ZnO(0001), with 5.6 bridging OH per nm², carrying the product of O–H* + ZnEt₂ → O–ZnEt* + C₂H₆. Its Zn atom is bonded to one O and one OH of the face's own", "molecules": ["ZnEt₂, diethylzinc (DEZ)", "O₃, ozone"], "series": [{"series": "on several surfaces: first ZnEt₂ binds at X–H and loses Et as C₂H₆; and in this step O₃ enters the grafted atom's bond to Et", "what_changes": "the surface", "here": "hydroxylated wurtzite ZnO(0001), with 5.6 bridging OH per nm²"}], "method": {"slab": "The slab was cut from the bulk crystal, with 4 bilayers, of which the lowest 2 are held. It has one OH for every two top Zn, at places that were sought with the learned potential PET-MAD and ranked in r²SCAN+rVV10. Its back has H on half of the O, which fills its bands. The cell has r²SCAN+rVV10's own lattice constants. The slab is undoped, so the field of the crystal's spontaneous polarisation isn't screened by carriers. For this record DFT relaxed all but the 54 held atoms of the slab's 121 (Zn₄₉C₂H₁₆O₅₄), in a periodic cell of 11.17 by 11.17 Å at 120° (1.08 nm²) that is 27.5 Å high.", "dft": "Plane-wave PAW DFT in our DFT code, with a cutoff of 540 eV (around which the plane waves fade out), the Γ point alone, Gaussian smearing of 0.01 eV and a dipole correction. Each gas is one molecule in a box, at the same cutoff. Structures were converged on r²SCAN+rVV10's own forces, to 0.03 eV/Å unless a doubt says otherwise, by our optimiser, in which a learned potential only chooses the next point. Each energy is then a single point with a search for lower electronic states, magnetic ones included. The values in HSE06-D3(BJ), rev-vdW-DF2 and RPBE are such single points on r²SCAN+rVV10's structures, and not those methods' own minima or saddles. RPBE has no dispersion term, so can put a state that dispersion binds, as it does a large adsorbed molecule, far too high.", "search": "Paths were searched with the potential PET-MAD (PET-MAD-S 1.6, learned from r²SCAN without spin), with D3(BJ) added. From 1 choice of reacting atoms it relaxed 254 poses with the bonds half made, tried to climb from 35 of them to saddles, and drove the bonds from 20 other starts, and found 14 paths, repeats included. A second learned potential made 96 further searches for saddles and relaxed 200 poses of the adsorbed gas. 2 of the lowest paths were then tried in DFT. The record gives one that runs downhill from the gas if there is one, and otherwise the lowest, preferring those without side reactions. Each saddle has a negative curvature in DFT, and was followed down on both sides. A lower path, or another reaction altogether, may exist. Any barrier between the gas and the path's start wasn't searched for in DFT.", "zero_point_terms": "They are harmonic, from the vibrations of 14 atoms at and around the reacting bonds, with all the others held. Each is for r²SCAN+rVV10's own states, and needn't suit a method whose value is between others."}, "known_errors": ["This sort of step hasn't been checked against measurements. Where 17 of our saddles' energies from the gas were set against experiments, mostly for small molecules on silicon and metals, r²SCAN+rVV10 was off by 0.38 eV on average (70% of their mean size), and too low in 16. On the same structures the error was 0.30 eV (55%) in rev-vdW-DF2, 0.28 eV (51%) in RPBE.", "In 97 random steps of this kind, searched with one potential, a second search with twice the tries found a path more than 0.1 eV lower, or one with no barrier, in 16, where barriers averaged 0.9 eV. Three slower ones hadn't ended, and neither search can find a mechanism that wasn't among its routes.", "On our structures, mostly of non-metals, VASP's single points repeated 133 of r²SCAN+rVV10's barriers to 0.008 eV on average (1% of their mean size), and 159 reaction energies to 0.012 eV (1%). A finer k-mesh moved such values by under 0.01 eV on average (under 1%), and by 0.17 eV at most.", "Energies are electronic ones, extrapolated to no smearing, with no zero-point, thermal or entropy terms and no spin–orbit coupling. They hold for this slab and coverage, and the slab's size wasn't varied for this case."], "doubts": ["Ozone is partly a diradical, which one determinant describes poorly, so its barriers are less sure than the others'.", "Some of these results are doubtful; see the notes after them."], "reacting_bonds": {"site_and_mechanism": "with an end oxygen going to each atom", "bonds_to_form": ["Zn114–O122", "C116–O124"], "bonds_to_break": ["Zn114–C116"]}, "outcome": "One saddle was found on the path.", "values": [{"quantity": "barrier", "definition": "The energy of the saddle less that of the adsorbed complex. The path itself starts 0.37 eV above the latter, and no barrier between those two was calculated.", "eV": {"r²SCAN+rVV10": 0.42, "HSE06-D3(BJ)": 0.15, "rev-vdW-DF2": 0.4, "RPBE": 0.21}, "agreement": "The slab's 3 methods with dispersion span 0.27 eV, or 64% of r²SCAN+rVV10's value.", "zero_point_term_to_add_eV": {"r²SCAN+rVV10": -0.05}}, {"quantity": "saddle's energy from the gas", "definition": "The energy of the saddle less that of the reactants apart. It's negative where the saddle lies below the gas's level.", "eV": {"r²SCAN+rVV10": -1.39, "HSE06-D3(BJ)": -1.09, "rev-vdW-DF2": -0.91, "RPBE": -0.37}, "agreement": "The slab's 3 methods with dispersion agree on the sign, and span 0.48 eV, or 35% of r²SCAN+rVV10's value. RPBE, without dispersion, has the same sign as r²SCAN+rVV10.", "zero_point_term_to_add_eV": {"r²SCAN+rVV10": -0.02}}, {"quantity": "reverse barrier", "definition": "The energy of the saddle less that of the path's end.", "eV": {"r²SCAN+rVV10": 1.78, "HSE06-D3(BJ)": 2.06, "rev-vdW-DF2": 1.92, "RPBE": 1.88}, "agreement": "The slab's 3 methods with dispersion span 0.28 eV, or 16% of r²SCAN+rVV10's value.", "zero_point_term_to_add_eV": {"r²SCAN+rVV10": -0.18}}, {"quantity": "adsorption energy, with the surface already a radical", "definition": "The energy of the adsorbed complex less that of the reactants apart. In that state the surface already has unpaired spins, so the gas isn't merely adsorbed. Only places near the reacting sites were searched.", "eV": {"r²SCAN+rVV10": -1.82, "HSE06-D3(BJ)": -1.24, "rev-vdW-DF2": -1.31, "RPBE": -0.58}, "agreement": "The slab's 3 methods with dispersion agree on the sign, and span 0.58 eV, or 32% of r²SCAN+rVV10's value. RPBE, without dispersion, has the same sign as r²SCAN+rVV10.", "zero_point_term_to_add_eV": {"r²SCAN+rVV10": 0.03}}, {"quantity": "reaction energy", "definition": "The energy of the path's end less that of the reactants apart. It's negative where the step releases energy. The product is the minimum in which this path ends, and may not be the lowest.", "eV": {"r²SCAN+rVV10": -3.17, "HSE06-D3(BJ)": -3.14, "rev-vdW-DF2": -2.83, "RPBE": -2.25}, "agreement": "The slab's 3 methods with dispersion agree on the sign, and span 0.34 eV, or 11% of r²SCAN+rVV10's value. RPBE, without dispersion, has the same sign as r²SCAN+rVV10.", "zero_point_term_to_add_eV": {"r²SCAN+rVV10": 0.16}}, {"quantity": "reaction energy to the lowest product found", "definition": "The same equation's energy, to the lowest product of a separate search over sites and conformers, which a learned potential proposed and DFT relaxed. No path to that product was calculated. This case's series take this value. Its route or site, before it relaxed: with an end oxygen going to each atom. In it Zn114 is bonded to O106, O122 and O105; C116 is bonded to H121, H120, O124 and C115; O122 is bonded to O123 and Zn114; O124 is bonded to C116 and O123. It's the lower of the two in r²SCAN+rVV10, but in RPBE the product of the plain reaction energy lies lower.", "eV": {"r²SCAN+rVV10": -3.28, "HSE06-D3(BJ)": -3.14, "rev-vdW-DF2": -2.88, "RPBE": -1.98}, "agreement": "The slab's 3 methods with dispersion agree on the sign, and span 0.40 eV, or 12% of r²SCAN+rVV10's value. RPBE, without dispersion, has the same sign as r²SCAN+rVV10."}], "rate_constants": {"about": "log₁₀ of rates in s⁻¹ over one saddle at one site, by harmonic transition-state theory. Each takes its method's energies, and r²SCAN+rVV10's quantum vibrations of the atoms that the zero-point terms cover, with those under 50 cm⁻¹ raised to that. The spread is that of the methods with dispersion. It isn't the whole error, since tunnelling, other paths, anharmonic motion and the other atoms' entropy are left out. None is given where a barrier is too low for the theory, or from a molecule that the method binds by under 3kT. They haven't been checked against measurements, and aren't rates of growth or etching.", "tables": [{"of": "From the adsorbed complex over the saddle. The molecule can desorb instead, so this doesn't rank gases by how readily they react.", "rates": [{"celsius": 100, "log10_per_second": {"r²SCAN+rVV10": 8.2, "HSE06-D3(BJ)": 11.8, "rev-vdW-DF2": 8.4, "RPBE": 11.0}, "spread_in_decades": 3.6}, {"celsius": 200, "log10_per_second": {"r²SCAN+rVV10": 9.3, "HSE06-D3(BJ)": null, "rev-vdW-DF2": 9.5, "RPBE": 11.5}}, {"celsius": 300, "log10_per_second": {"r²SCAN+rVV10": 10.1, "HSE06-D3(BJ)": null, "rev-vdW-DF2": 10.3, "RPBE": 11.9}}, {"celsius": 400, "log10_per_second": {"r²SCAN+rVV10": 10.6, "HSE06-D3(BJ)": null, "rev-vdW-DF2": 10.8, "RPBE": 12.2}}]}, {"of": "Backwards from the path's end over the saddle.", "rates": [{"celsius": 100, "log10_per_second": {"r²SCAN+rVV10": -7.9, "HSE06-D3(BJ)": -11.6, "rev-vdW-DF2": -9.7, "RPBE": -9.2}, "spread_in_decades": 3.7}, {"celsius": 200, "log10_per_second": {"r²SCAN+rVV10": -3.1, "HSE06-D3(BJ)": -6.0, "rev-vdW-DF2": -4.6, "RPBE": -4.1}, "spread_in_decades": 2.9}, {"celsius": 300, "log10_per_second": {"r²SCAN+rVV10": 0.1, "HSE06-D3(BJ)": -2.4, "rev-vdW-DF2": -1.2, "RPBE": -0.8}, "spread_in_decades": 2.5}, {"celsius": 400, "log10_per_second": {"r²SCAN+rVV10": 2.3, "HSE06-D3(BJ)": 0.2, "rev-vdW-DF2": 1.3, "RPBE": 1.6}, "spread_in_decades": 2.1}]}]}, "states": {"about": "All of these are r²SCAN+rVV10's, unless a key names another method. An atom's number is its place in the cell, and a bonded neighbour is any atom within about 1.3 times the sum of the covalent radii, which at a saddle can be a mere contact. Energies count from the surface before the step, with any arriving gas far away. An imaginary wavenumber is from DFT's curvature along a direction that the optimiser's model gave, so its size is a lower limit. Atoms' moments are Hirshfeld's. A slab's gap and edges are those of the whole thin slab at its k-points, surface states and underside included, so they aren't the material's own. Where a molecule has no bound empty level, its LUMO is a state of its box. The dipole is the whole cell's, and is positive where its positive end is on top.", "in_order": [{"state": "the surface before the step", "is": "a minimum", "lengths_Å": {"Zn114–C116": 1.96}, "bonded_neighbours_Å": {"Zn114": "O106 1.87, O105 2.02, C116 1.96", "C116": "H121 1.09, H120 1.10, C115 1.53, Zn114 1.96"}, "bader_charges_e": {"Zn114": 1.01, "C116": -0.27}, "gap_eV": {"r²SCAN+rVV10": 1.57, "HSE06-D3(BJ)": 2.75}, "band_edges_from_the_vacuum_eV": {"r²SCAN+rVV10": {"highest_filled": -4.95, "lowest_empty": -3.38}, "HSE06-D3(BJ)": {"highest_filled": -5.64, "lowest_empty": -2.89}}, "dipole_e_Å": -0.09}, {"state": "the arriving gas", "is": "a molecule of O₃", "bonded_neighbours_Å": {"O122": "O123 1.27", "O124": "O123 1.27"}, "bader_charges_e": {"O122": -0.1, "O124": -0.1}, "moments_muB": {"molecule": 0.0, "O122": 0.34, "O124": -0.34}, "homo_lumo_gap_eV": {"r²SCAN+rVV10": 2.37, "HSE06-D3(BJ)": 4.42}}, {"state": "the adsorbed complex", "is": "a minimum off the path, the lowest that was found with the gas whole, which may lie at another site", "energy_eV": -1.82, "lengths_Å": {"O122–Zn114": 2.15, "O124–Zn100": 2.17}, "bonded_neighbours_Å": {"Zn100": "O88 1.92, O86 1.92, O82 1.94, O124 2.17", "Zn114": "O106 1.85, O105 1.90, O122 2.15, C116 2.12", "O122": "O123 1.39, Zn114 2.15, Zn91 2.29", "O124": "O123 1.32, Zn100 2.17"}, "bader_charges_e": {"Zn100": 1.3, "Zn114": 1.21, "O122": -0.5, "O124": -0.39, "sum over the atoms from the gas": -0.83}, "moments_muB": {"cell": 0.0, "C116": -0.42, "O123": 0.37, "O124": 0.31, "O122": 0.22}, "gap_eV": {"r²SCAN+rVV10": 0.69, "HSE06-D3(BJ)": 1.9}, "dipole_e_Å": -0.01, "other_bonds_since_the_reactants": "Zn91–O122 and Zn100–O124 formed, and Zn92–O106 and Zn100–O107 parted"}, {"state": "the path's start", "is": "a minimum", "energy_eV": -1.44, "lengths_Å": {"Zn114–O122": 1.95, "C116–O124": 3.0, "Zn114–C116": 2.35}}, {"state": "the saddle", "is": "a saddle", "energy_eV": -1.39, "lengths_Å": {"Zn114–O122": 1.97, "C116–O124": 2.55, "Zn114–C116": 2.77}, "angles_deg": {"C116–Zn114–O122": 102, "Zn114–C116–O124": 48}, "imaginary_wavenumber_per_cm": 91, "bonded_neighbours_Å": {"Zn114": "O106 1.86, O122 1.97, O105 1.99, O124 2.17", "C116": "H121 1.08, H120 1.09, C115 1.48", "O122": "O123 1.38, Zn114 1.97", "O124": "O123 1.33, Zn114 2.17"}, "bader_charges_e": {"Zn114": 1.29, "C116": -0.07, "O122": -0.49, "O124": -0.37, "sum over the atoms from the gas": -0.79}, "moments_muB": {"cell": 0.0, "C116": 0.58, "O123": -0.34, "O124": -0.27, "O122": -0.18}, "gap_eV": {"r²SCAN+rVV10": 1.49, "HSE06-D3(BJ)": 2.48}, "dipole_e_Å": -0.54}, {"state": "the path's end", "is": "a minimum", "energy_eV": -3.17, "lengths_Å": {"Zn114–O122": 1.86, "C116–O124": 1.43, "Zn114–C116": 3.59}, "bonded_neighbours_Å": {"Zn114": "O106 1.83, O122 1.86, O105 1.98", "C116": "H120 1.09, H121 1.09, O124 1.43, C115 1.51", "O122": "O123 1.42, Zn114 1.86", "O124": "C116 1.43, O123 1.47"}, "bader_charges_e": {"Zn114": 1.25, "C116": 0.52, "O122": -0.57, "O124": -0.63, "sum over the atoms from the gas": -1.28}, "gap_eV": {"r²SCAN+rVV10": 1.2, "HSE06-D3(BJ)": 2.6}, "dipole_e_Å": -0.56}]}, "structures": {"about": "Positions in Å of the reacting groups and the atoms that hold them, with the vacuum along +z. The slab is periodic in its plane, so two bonded atoms may be printed a cell apart. The minima and saddles are r²SCAN+rVV10's.", "the path's start": "O105 -1.51 3.61 17.26; O106 -0.23 6.29 16.63; Zn114 -0.84 5.32 18.10; C115 -2.93 7.72 18.37; C116 -2.94 6.25 18.58; H120 -3.40 5.62 17.83; H121 -2.97 5.87 19.60; O122 -0.41 4.53 19.82; O123 -0.22 5.65 20.61; O124 -0.28 6.74 19.88", "the saddle": "O105 -1.66 3.67 17.27; O106 -0.22 6.28 16.64; Zn114 -0.76 5.25 18.09; C115 -3.02 7.81 18.35; C116 -3.20 6.39 18.72; H120 -3.31 5.64 17.94; H121 -3.51 6.11 19.71; O122 -0.24 4.41 19.80; O123 -0.54 5.50 20.60; O124 -0.92 6.51 19.84", "the path's end": "O105 -1.77 3.77 17.30; O106 -0.18 6.27 16.61; Zn114 -0.94 5.40 18.03; C115 -3.44 8.72 18.49; C116 -2.71 8.08 19.65; H120 -3.15 7.10 19.89; H121 -2.72 8.71 20.54; O122 -1.23 5.64 19.85; O123 -0.73 6.94 20.14; O124 -1.37 7.87 19.21"}, "notes_on_the_results": {"doubts": ["In the adsorbed complex the surface's own atoms have moments of 1.1 μB in all, where they had almost none. So an electron has already passed, or a bond has opened, and any value that counts from that state isn't from the unreacted gas.", "The program warned of the electronic state or energy of the adsorbed complex (changed order)."]}, "run_times": ["search for the lowest product with the learned potential PET-MAD and D3(BJ), 2 runs (124 to 129 atoms): 408 to 602 s each on 16 vCPUs (AMD EPYC, Intel Xeon).", "first guesses at the step's saddles with the learned potential PET-MAD and D3(BJ), 2 runs (124 to 129 atoms): 490 to 504 s each on 16 vCPUs (AMD EPYC).", "relaxations with a learned potential, and not DFT, 3 runs (121 to 124 atoms): 28 to 71 s each on one shared H100.", "checks of the proposed structures with the learned potential PET-MAD and D3(BJ), 3 runs (124 to 129 atoms): 18 to 57 s each on 8 vCPUs (AMD EPYC, Intel Xeon).", "r²SCAN+rVV10 relaxation in our DFT code, with the learned potential PET-MAD choosing the steps, 15 runs (114 to 124 atoms): 30 to 307 s each on 16 vCPUs (AMD EPYC, Intel Xeon).", "r²SCAN+rVV10 single point in our DFT code, with a search for lower electronic states, 18 runs (114 to 124 atoms): 41 to 303 s each on 16 vCPUs (AMD EPYC, Intel Xeon).", "r²SCAN+rVV10 relaxation of a molecule in our DFT code, with the learned potential PET-MAD choosing the steps, 3 runs (3 to 15 atoms): 18 to 55 s each on 8 vCPUs (AMD EPYC).", "r²SCAN+rVV10 single point of a molecule in our DFT code, with a search for lower electronic states, 3 runs (3 to 15 atoms): 31 to 55 s each on 8 vCPUs (AMD EPYC).", "relaxations with the learned potential PET-MAD and D3(BJ) (121 atoms): 92 s on 16 vCPUs (AMD EPYC).", "search for the step's paths with the learned potential PET-MAD and D3(BJ) (124 atoms): 5,948 s on 16 vCPUs (AMD EPYC).", "searches for saddles and their ends with a learned potential, and not DFT, 2 runs (124 atoms): 19 to 321 s each on one shared H100.", "r²SCAN+rVV10 search for saddles and their ends in our DFT code, with the learned potential PET-MAD choosing the steps (124 atoms): 1,284 s on 16 vCPUs (AMD EPYC).", "rev-vdW-DF2 single point in our DFT code, with a search for lower electronic states, 2 runs (121 to 124 atoms): 53 to 172 s each on 16 vCPUs (AMD EPYC, Intel Xeon).", "RPBE single point in our DFT code, with a search for lower electronic states, 2 runs (121 to 124 atoms): 36 to 46 s each on 16 vCPUs (AMD EPYC, Intel Xeon).", "HSE06-D3(BJ) single point in our DFT code, with a search for lower electronic states (124 atoms): 20 s on one H100.", "ωB97M-V single point in our DFT code, with a search for lower electronic states (124 atoms): 32 s on one H100.", "rev-vdW-DF2 single point of a molecule in our DFT code, with a search for lower electronic states (3 atoms): 19 s on 8 vCPUs (AMD EPYC).", "RPBE single point of a molecule in our DFT code, with a search for lower electronic states (3 atoms): 10 s on 8 vCPUs (AMD EPYC).", "HSE06-D3(BJ) single point of a molecule in our DFT code, with a search for lower electronic states (3 atoms): 12 s on 8 vCPUs (AMD EPYC).", "HSE06-D3(BJ) single point in our DFT code, with a search for lower electronic states (121 atoms): 14 s on one H200.", "rev-vdW-DF2 single points on 3 structures in our DFT code, with a search for lower electronic states (124 atoms): 474 s on 16 vCPUs (AMD EPYC).", "RPBE single points on 3 structures in our DFT code, with a search for lower electronic states (124 atoms): 342 s on 16 vCPUs (AMD EPYC).", "HSE06-D3(BJ) single points on 3 structures in our DFT code, with a search for lower electronic states (124 atoms): 42 s on one H200.", "r²SCAN+rVV10 force constants by finite differences in our DFT code, 4 runs (121 to 124 atoms): 555 to 3,005 s each on 16 vCPUs (AMD EPYC).", "r²SCAN+rVV10 force constants by finite differences in our DFT code (3 atoms): 103 s on 8 vCPUs (AMD EPYC)."]}